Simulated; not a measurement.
{"formula": "YZn3As3", "space_group": "P6_3/mmc", "property": "band gap", "method": {"name": "HSE06, without phonons or spin–orbit coupling, but for the values that name the coupling", "program": "dft"}, "notes": ["In our tests on 16 gaps under 4 eV, HSE06 with the coupling was 0.2 eV narrower than measured on average, and it can be 1 eV narrower in an ionic crystal."], "caution": "The crystal's structure or ground state is in some doubt; see the notes after the results.", "values": {"band_gap_eV": 0.7, "gap_type": "indirect", "valence_top_at": "Γ", "conduction_bottom_at": "M", "least_direct_gap_eV": 1.4, "least_direct_gap_at": "Γ", "band_gap_with_spin_orbit_eV": 0.61}, "structure": {"cell": {"a": 4.11, "c": 20.412}, "sites": [["Y", "2a", 0, 0, 0], ["Zn", "2c", "1/3", "2/3", 0.25], ["Zn", "4f", "1/3", "2/3", 0.6283], ["As", "2d", "1/3", "2/3", 0.75], ["As", "4f", "1/3", "2/3", 0.0841]], "relaxed_in": "r²SCAN", "starting_structure": "a calculated one, made by putting other elements into a structure from the Materials Project or the Crystallography Open Database and relaxing it with the learned potential PET-OMat"}, "ground_state": {"method": "r²SCAN", "program": "dft", "energy_above_hull_meV_per_atom": 0, "band_gap_eV": 0.41, "magnetic_order": "none"}, "notes_on_the_results": {"notes": ["The gap with spin–orbit coupling is HSE06's, less the 0.09 eV that the coupling takes from the gap in r²SCAN on this structure.", "The remaining notes are on the crystal's structure and ground state.", "Only estimates put some other structures of this formula higher, so one may still be lower. They rest partly on a stored DFT result in the DFT code's r²SCAN+rVV10, shifted by a fit to the scale of the DFT code's r²SCAN, and partly on a structure that a learned potential relaxed, and DFT didn't."], "on_the_method": {"known_error": "In our tests on 27 semiconductors to which it gave under 1 eV, HSE06 missed the measured gap by 0.2 eV on average."}}, "run_times": {"this_property": ["HSE06 single point with band energies (14 atoms, 98 k-points, bands at 2 k-points): 2.6 min on 16 vCPUs (Intel Xeon).", "r²SCAN+SOC single point with band energies (14 atoms, 98 k-points, with a search for the band edges over many further k-points): 19 s on 16 vCPUs (AMD EPYC).", "Together these used 46 vCPU-minutes.", "Of these, the runs added for a study of the band edges with spin–orbit coupling (methods run: r²SCAN+SOC) used 5.1 vCPU-minutes.", "A calculation may also rest on runs that weren't added for it."]}}